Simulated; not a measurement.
{"formula": "La6Au2C", "space_group": "P2_1/c", "property": "relaxed structure and formation energy", "method": {"name": "r²SCAN", "program": "our DFT code", "known_error": "On alloys and other crystals with few anions or none in our tests, it missed measured formation enthalpies by 0.05 eV per atom and volumes by 1.5% on average. Its competing phases and elements may have used any of our builds. Put on one zero, their energies agreed within 0.13 meV per atom in nine of ten, but about one magnetic run in fifty ended in another state."}, "notes": ["A learned potential took the relaxation's first steps, and DFT finished it. No distortion of lower symmetry was looked for, except any that an order of spins or orbitals brings, so the crystal may be unstable against one.", "The values with spin–orbit coupling rest on a further run, with no atom moved. All the others leave it out. In our tests on six compounds, our DFT code and VASP differed by 0.01 eV per atom on average in the coupling's effect on the formation energy.", "The hull is built from a list of measured and predicted phases of these elements, in the same method. Most of those were relaxed by a learned potential and then loosely by DFT, which in a few left the potential's cell as it was.", "In our tests the cohesive energies of 22 transition metals missed by 0.4 eV per atom on average, and a compound carries its elements' errors in proportion.", "The states at the Fermi level are averaged over about 0.1 eV.", "A label such as La1 counts that element's sites, in the structure's order.", "The formation energy is relative to double hcp La, fcc Au and graphite.", "Our list of phases has no other structure of this formula, so none was compared."], "structure": {"cell": {"a": 6.957, "b": 7.503, "c": 12.425, "beta": 122.93}, "sites": [["La", "4e", 0.1194, 0.027, 0.2383], ["La", "4e", 0.2315, 0.7023, 0.0553], ["La", "4e", 0.3594, 0.1828, 0.0562], ["Au", "4e", 0.3016, 0.0908, 0.7521], ["C", "2a", 0, 0, 0]], "relaxed_in": "r²SCAN", "before_relaxation": {"source": "a calculated one from the Alexandria database", "space_group": "P2_1/c", "cell": {"a": 6.884, "b": 7.569, "c": 12.491, "beta": 123}, "sites": [["La", "4e", 0.117, 0.0264, 0.2357], ["La", "4e", 0.224, 0.7016, 0.0523], ["La", "4e", 0.3653, 0.1762, 0.0549], ["Au", "4e", 0.3036, 0.0964, 0.7469], ["C", "2a", 0, 0, 0]]}}, "values": {"formation_energy_eV_per_atom": -0.492, "energy_above_hull_meV_per_atom": 4, "cohesive_energy_eV_per_atom": 4.72, "band_gap_eV": 0.0, "states_at_fermi_level_per_eV_per_atom": 0.87, "unenhanced_sommerfeld_coefficient_mJ_per_K2_per_mol_of_atoms": 2.05, "density_g_per_cm3": 7.56, "volume_Å3_per_atom": 30.24, "magnetic_order": "none", "formation_energy_with_spin_orbit_eV_per_atom": -0.51, "band_gap_with_spin_orbit_eV": 0.0, "states_at_fermi_level_with_spin_orbit_per_eV_per_atom": 0.88, "dimensions_of_bonding": 3, "is_polar": false, "nearest_neighbours_Å": {"La–C": 2.59, "La–Au": 3.06}, "neighbours": {"La1": "1 C at 2.61 Å, 2 Au at 3.10 and 3.12 Å and 8 La at 3.66 to 4.03 Å", "La2": "1 C at 2.62 Å, 3 Au (1 at 3.12, 1 at 3.20 and 1 at 3.69 Å) and 10 La at 3.66 to 4.08 Å", "La3": "1 C at 2.59 Å, 3 Au (1 at 3.06, 1 at 3.17 and 1 at 3.64 Å) and 10 La at 3.66 to 4.06 Å", "Au": "8 La (6 at 3.06 to 3.20 and 2 at 3.64 to 3.69 Å)", "C": "6 La (2 at 2.59, 2 at 2.61 and 2 at 2.62 Å) [CLa₆ octahedron]"}, "lowest_mixture_of_other_formulas": [{"formula": "La2Au", "space_group": "Pnma", "share_of_atoms": 0.667, "formation_energy_eV_per_atom": -0.632, "structure_is_from": "the Materials Project"}, {"formula": "La2C", "space_group": "R-3m", "share_of_atoms": 0.333, "formation_energy_eV_per_atom": -0.223, "structure_is_by_analogy": true}], "energy_above_that_mixture_meV_per_atom": 4}, "notes_on_the_results": {"notes": ["No lower state came from starting with parallel or opposed spins. The first, coarse run had moments, which died in the relaxation."]}, "run_times": {"relaxation_and_ground_state": ["The learned potential PET-MAD, first guess at the structure, which DFT may not use (18 atoms): 10 s on 4 vCPUs (Intel Xeon).", "Our DFT code, r²SCAN single point (18 atoms, 24 k-points, spin-polarised): 2.0 min on 4 vCPUs (AMD EPYC).", "Our DFT code, r²SCAN single point, 19 runs (18 atoms): from 12 s (75 k-points, light settings) to 2.6 min (75 k-points, spin-polarised, light settings) on 16 vCPUs (AMD EPYC), summing to 18 min.", "Our DFT code, r²SCAN relaxation, 2 runs (18 atoms, 72 k-points, spin-polarised): 1.9 min (6 steps) and 3.5 min (8 steps) on 16 vCPUs (AMD EPYC).", "Our DFT code, r²SCAN single point with band energies (18 atoms, 90 k-points, bands at 159 k-points): 47 s on 16 vCPUs (AMD EPYC).", "Our DFT code, r²SCAN single point with density of states (18 atoms, 36 k-points, 288-point k-mesh for the density of states): 37 s on 16 vCPUs (AMD EPYC).", "Our DFT code, r²SCAN+SOC single point with density of states (18 atoms, 36 k-points, 288-point k-mesh for the density of states): 2.1 min on 16 vCPUs (AMD EPYC).", "Together these used 7.2 vCPU-hours."]}}